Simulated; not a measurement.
{"formula": "InAlCl4", "space_group": "Pnma", "property": "band gap", "method": {"name": "HSE06, without phonons or spin–orbit coupling, but for the values that name the coupling", "program": "dft", "known_error": "In our tests on ten ionic halides to which it gave 4 to 6 eV, HSE06 was 1.1 to 2.6 eV narrower than the measured band gap."}, "notes": ["HSE06's band edges were sought on its k-mesh, at points where the ground state's bands lie at or near their edges, and where its own levels pointed to a narrower gap. So a place that symmetry doesn't fix is usually taken from those bands, and is only rough.", "Coordinates of k are in the reciprocal axes of the conventional cell."], "caution": "The crystal's structure or ground state is in some doubt; see the notes after the results.", "structure": {"cell": {"a": 10.509, "b": 6.948, "c": 9.265}, "sites": [["In", "4c", 0.2013, 0.25, 0.2249], ["Al", "4c", 0.0667, 0.25, 0.6874], ["Cl", "4c", 0.2406, 0.25, 0.566], ["Cl", "4c", 0.4014, 0.25, 0.9473], ["Cl", "8d", 0.0667, 0.0011, 0.8247]], "relaxed_in": "r²SCAN+rVV10", "starting_structure": "a measured one from the Crystallography Open Database"}, "values": {"band_gap_eV": 4.84, "gap_type": "indirect", "valence_top_at": "near k = (0, 0.33, 0)", "conduction_bottom_at": "zone-boundary point k = (0, 0.5, 0.5)", "least_direct_gap_eV": 4.9, "least_direct_gap_at": "near k = (0, 0.39, 0.28)", "band_gap_with_spin_orbit_eV": 4.8}, "ground_state": {"method": "r²SCAN+rVV10", "program": "dft", "energy_above_hull_meV_per_atom": 0, "band_gap_eV": 4.24, "magnetic_order": "none"}, "notes_on_the_results": {"notes": ["The gap with spin–orbit coupling is HSE06's, less the 0.04 eV that the coupling takes from the gap in r²SCAN on this structure.", "The remaining notes are on the crystal's structure and ground state.", "Its volume ends 5% smaller than in the measured structure from which it began, which is beyond the usual error."]}, "run_times": {"this_property": ["HSE06 single point with band energies (24 atoms, 12 k-points, bands at 7 k-points): 30 s on 32 vCPUs (AMD EPYC).", "r²SCAN single point (24 atoms, 16 k-points): 16 s on 4 vCPUs (AMD EPYC).", "r²SCAN single point (24 atoms, 60 k-points): 8 s on 16 vCPUs (AMD EPYC).", "r²SCAN single point with band energies, 4 runs (24 atoms, 16 k-points): from 9 s (bands at 11 k-points) to 16 s (bands at 42 k-points) on 16 vCPUs (AMD EPYC), summing to 46 s.", "r²SCAN single point with band energies, 2 runs (24 atoms, 16 k-points): 19 s (bands at 7 k-points) and 19 s (bands at 6 k-points) on 4 vCPUs (AMD EPYC).", "r²SCAN+SOC single point with band energies (24 atoms, 16 k-points, with a search for the band edges over many further k-points): 33 s on 16 vCPUs (AMD EPYC).", "Together these used 43 vCPU-minutes.", "Of these, the runs added for a study of the band edges with spin–orbit coupling (methods run: r²SCAN, r²SCAN+SOC) used 27 vCPU-minutes.", "A calculation may also rest on runs that weren't added for it."]}}